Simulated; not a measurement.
{"material": "amorphous Hf₀.₉Nd₀.₁O₁.₉₅ on 4H-SiC", "family": "amorphous insulators on GaN and silicon carbide", "design": {"channel": "4H-SiC", "host": "Hf", "guest": "Nd", "share": 0.1, "nitrogen": 0}, "what": "one periodic stack of amorphous Hf₀.₉Nd₀.₁O₁.₉₅ and 4H-SiC(0001), with two interfaces", "formula": "Hf32Nd4C120H24O82Si120", "method": "Quenched from the melt with the learned potential PET-MAD, and partly relaxed in r²SCAN (our DFT code) with the channel's inner planes held. The barriers use this stack's line-up, HSE06 edges for the channel, and dielectric-dependent PBE0 edges for the vibrating glass. The channel is two mirrored halves, whose backs are capped with hydrogen and face each other across a gap.", "check_against_measurements": {"summary": "Barriers for holes were compared with 18 photoemission values from three groups, mostly of simple oxides on GaN. A change of insulator within one group's values was 0.63 eV off, against 1.03 eV for predicting no change, but among the metal oxides alone it was hardly better than predicting no change. Barriers for electrons failed the same check (1.6 eV off, no better than no change), and oxynitrides, the interface's own dipole and the other properties are unchecked.", "properties": {"barrier for holes": {"bar": "missed, with an error in a change of 0.63 eV, where 0.5 was allowed and predicting no change gives 1.03", "least_change_taken_as_resolved": "0.65 eV"}}, "failed": {"barrier for electrons": "an error in a change of 1.63 eV, against a bar of 0.50 and 1.60 for predicting no change"}}, "known_limit": "Against 12 measured cases on GaN and SiC, ten of this method's conduction edges were within about 0.8 eV, as often high as low. MgO's was about 3 eV too low, and that of an oxide of Al and Ti 1.5 eV too high. So a change in the barrier for electrons between insulators was no better than predicting none. Where our DFT code holds a lanthanide's 4f shell in the core, it uses pslibrary's PAW files with an added f projector. That projector was set by agreement with VASP, so a repeat in VASP isn't wholly independent.", "caveats": ["The learned potential treated Nd as La. DFT has Nd with its 4f shell in the core, so the edges leave out any 4f levels.", "By our own rule, a cell is partly crystallised if its cations' strongest Bragg peak is over half a perfect crystal's. Glassy ones have 0.15 to 0.4 of it, and some lie between.", "The hybrid's gaps of these glasses can miss those of real films by about 2 eV either way. Silica's is 9.9 eV against a measured 8.9 (Afanas'ev and Stesmans, 2000), and MgO's barriers on GaN are 2.3 eV for holes and 0.1 for electrons, against a measured 1.2 and 2.8 (Supardan and colleagues, 2019)."], "against_photoemission": "This very pair wasn't compared. In the check's HfO₂ on 4H-SiC, the insulator's conduction edge over the channel's valence edge is 0.23 eV above one group's measured value, and the barrier for holes is 0.57 eV above one group's measured value. This design may miss by another amount.", "quench_ps": 13.8, "partly_crystallised": false, "strongest_bragg_peak_of_the_cations": 0.322, "barriers_ev": {"electrons": 0.921, "holes": 2.066}, "r2scan_gap_at_one_k_point_ev": 3.122, "largest_force_left_ev_angstrom": 0.029, "structure_from_learned_potential": {"lattice_angstrom": [[9.228, 5.328, 0.0], [-9.228, 5.328, 0.0], [0.0, 0.0, 46.507]], "sites_fractional": [["Si", 0.9972, 0.5018, 0.5874], ["Si", 0.1662, 0.8284, 0.5904], ["Si", 0.0001, 0.9986, 0.5901], ["Si", 0.1667, 0.3284, 0.5902], ["Si", 0.327, 0.6597, 0.5882], ["Si", 0.33, 0.1629, 0.5898], ["Si", 0.498, 0.4987, 0.5883], ["Si", 0.6633, 0.8339, 0.5897], ["Si", 0.4985, 0.0004, 0.5879], ["Si", 0.6669, 0.3351, 0.5893], ["Si", 0.8284, 0.6656, 0.5902], ["Si", 0.8322, 0.1655, 0.5904], ["C", 0.1648, 0.6648, 0.5746], ["C", 0.3306, 0.9981, 0.576], ["C", 0.166, 0.1643, 0.5757], ["C", 0.3309, 0.4956, 0.5754], ["C", 0.4954, 0.8308, 0.576], ["C", 0.4982, 0.3309, 0.5764], ["C", 0.6637, 0.6672, 0.5759], ["C", 0.8326, 0.9997, 0.5766], ["C", 0.6674, 0.168, 0.5759], ["C", 0.8298, 0.5002, 0.5752], ["C", 0.9987, 0.8306, 0.5771], ["C", 0.9997, 0.332, 0.577], ["Si", 0.1664, 0.6667, 0.5347], ["Si", 0.3323, 0.9995, 0.5352], ["Si", 0.1666, 0.1663, 0.5353], ["Si", 0.3327, 0.499, 0.5349], ["Si", 0.4991, 0.8327, 0.5352], ["Si", 0.4996, 0.3326, 0.5353], ["Si", 0.6663, 0.6671, 0.5353], ["Si", 0.8333, 0.0001, 0.5356], ["Si", 0.6672, 0.1673, 0.5352], ["Si", 0.8325, 0.5002, 0.5349], ["Si", 0.9997, 0.8327, 0.5359], ["Si", 1.0, 0.3326, 0.5356], ["C", 0.1667, 0.5, 0.5217], ["C", 0.3333, 0.8333, 0.5217], ["C", 0.1667, 1.0, 0.5217], ["C", 0.3333, 0.3333, 0.5217], ["C", 0.5, 0.6667, 0.5217], ["C", 0.5, 0.1667, 0.5217], ["C", 0.6667, 0.5, 0.5217], ["C", 0.8333, 0.8333, 0.5217], ["C", 0.6667, 1.0, 0.5217], ["C", 0.8333, 0.3333, 0.5217], ["C", 0.0, 0.6667, 0.5217], ["C", 0.0, 0.1667, 0.5217], ["Si", 0.1667, 0.5, 0.481], ["Si", 0.3333, 0.8333, 0.481], ["Si", 0.1667, 1.0, 0.481], ["Si", 0.3333, 0.3333, 0.481], ["Si", 0.5, 0.6667, 0.481], ["Si", 0.5, 0.1667, 0.481], ["Si", 0.6667, 0.5, 0.481], ["Si", 0.8333, 0.8333, 0.481], ["Si", 0.6667, 1.0, 0.481], ["Si", 0.8333, 0.3333, 0.481], ["Si", 0.0, 0.6667, 0.481], ["Si", 0.0, 0.1667, 0.481], ["C", 0.1667, 0.6667, 0.4674], ["C", 0.3333, 0.0, 0.4674], ["C", 0.1667, 0.1667, 0.4674], ["C", 0.3333, 0.5, 0.4674], ["C", 0.5, 0.8333, 0.4674], ["C", 0.5, 0.3333, 0.4674], ["C", 0.6667, 0.6667, 0.4674], ["C", 0.8333, 0.0, 0.4674], ["C", 0.6667, 0.1667, 0.4674], ["C", 0.8333, 0.5, 0.4674], ["C", 0.0, 0.8333, 0.4674], ["C", 0.0, 0.3333, 0.4674], ["Si", 0.1667, 0.6667, 0.4268], ["Si", 0.3333, 0.0, 0.4268], ["Si", 0.1667, 0.1667, 0.4268], ["Si", 0.3333, 0.5, 0.4268], ["Si", 0.5, 0.8333, 0.4268], ["Si", 0.5, 0.3333, 0.4268], ["Si", 0.6667, 0.6667, 0.4268], ["Si", 0.8333, 0.0, 0.4268], ["Si", 0.6667, 0.1667, 0.4268], ["Si", 0.8333, 0.5, 0.4268], ["Si", 0.0, 0.8333, 0.4268], ["Si", 0.0, 0.3333, 0.4268], ["C", 1.0, 0.5, 0.4134], ["C", 0.1667, 0.8333, 0.4134], ["C", 0.0, 0.0, 0.4134], ["C", 0.1667, 0.3333, 0.4134], ["C", 0.3333, 0.6667, 0.4134], ["C", 0.3333, 0.1667, 0.4134], ["C", 0.5, 0.5, 0.4134], ["C", 0.6667, 0.8333, 0.4134], ["C", 0.5, 1.0, 0.4134], ["C", 0.6667, 0.3333, 0.4134], ["C", 0.8333, 0.6667, 0.4134], ["C", 0.8333, 0.1667, 0.4134], ["Si", 1.0, 0.5, 0.3727], ["Si", 0.1667, 0.8333, 0.3727], ["Si", 0.0, 0.0, 0.3727], ["Si", 0.1667, 0.3333, 0.3727], ["Si", 0.3333, 0.6667, 0.3727], ["Si", 0.3333, 0.1667, 0.3727], ["Si", 0.5, 0.5, 0.3727], ["Si", 0.6667, 0.8333, 0.3727], ["Si", 0.5, 1.0, 0.3727], ["Si", 0.6667, 0.3333, 0.3727], ["Si", 0.8333, 0.6667, 0.3727], ["Si", 0.8333, 0.1667, 0.3727], ["C", 0.1667, 0.6667, 0.3591], ["C", 0.3333, 0.0, 0.3591], ["C", 0.1667, 0.1667, 0.3591], ["C", 0.3333, 0.5, 0.3591], ["C", 0.5, 0.8333, 0.3591], ["C", 0.5, 0.3333, 0.3591], ["C", 0.6667, 0.6667, 0.3591], ["C", 0.8333, 0.0, 0.3591], ["C", 0.6667, 0.1667, 0.3591], ["C", 0.8333, 0.5, 0.3591], ["C", 0.0, 0.8333, 0.3591], ["C", 0.0, 0.3333, 0.3591], ["H", 0.1667, 0.6667, 0.3361], ["H", 0.3333, 0.0, 0.3361], ["H", 0.1667, 0.1667, 0.3361], ["H", 0.3333, 0.5, 0.3361], ["H", 0.5, 0.8333, 0.3361], ["H", 0.5, 0.3333, 0.3361], ["H", 0.6667, 0.6667, 0.3361], ["H", 0.8333, 0.0, 0.3361], ["H", 0.6667, 0.1667, 0.3361], ["H", 0.8333, 0.5, 0.3361], ["H", 0.0, 0.8333, 0.3361], ["H", 0.0, 0.3333, 0.3361], ["Si", 0.9975, 0.5033, 0.9995], ["Si", 0.1674, 0.8378, 0.9996], ["Si", 0.0006, 0.0035, 0.9997], ["Si", 0.1678, 0.3392, 0.0001], ["Si", 0.3312, 0.6704, 0.0001], ["Si", 0.3347, 0.1722, 0.9994], ["Si", 0.5038, 0.5063, 0.0006], ["Si", 0.6639, 0.8387, 0.9998], ["Si", 0.4993, 0.0034, 0.9997], ["Si", 0.6677, 0.3361, 0.9996], ["Si", 0.8357, 0.6676, 0.0005], ["Si", 0.8321, 0.17, 0.9999], ["C", 0.164, 0.6692, 0.0132], ["C", 0.3337, 0.0049, 0.013], ["C", 0.1669, 0.171, 0.0129], ["C", 0.3342, 0.5036, 0.0134], ["C", 0.4978, 0.8359, 0.0136], ["C", 0.5011, 0.3368, 0.013], ["C", 0.669, 0.6728, 0.0132], ["C", 0.8339, 0.0038, 0.0129], ["C", 0.6667, 0.1691, 0.0134], ["C", 0.8329, 0.5006, 0.014], ["C", 0.0011, 0.8378, 0.0133], ["C", 1.0, 0.3367, 0.0128], ["Si", 0.1659, 0.6671, 0.0539], ["Si", 0.3334, 0.0009, 0.0538], ["Si", 0.1667, 0.1673, 0.054], ["Si", 0.3334, 0.5005, 0.0541], ["Si", 0.4995, 0.8337, 0.0541], ["Si", 0.5002, 0.3336, 0.0539], ["Si", 0.6671, 0.6679, 0.054], ["Si", 0.8335, 0.0005, 0.0539], ["Si", 0.6667, 0.167, 0.054], ["Si", 0.8334, 0.4999, 0.0543], ["Si", 0.0003, 0.8343, 0.054], ["Si", 0.9999, 0.3339, 0.054], ["C", 0.1667, 0.5, 0.0676], ["C", 0.3333, 0.8333, 0.0676], ["C", 0.1667, 1.0, 0.0676], ["C", 0.3333, 0.3333, 0.0676], ["C", 0.5, 0.6667, 0.0676], ["C", 0.5, 0.1667, 0.0676], ["C", 0.6667, 0.5, 0.0676], ["C", 0.8333, 0.8333, 0.0676], ["C", 0.6667, 1.0, 0.0676], ["C", 0.8333, 0.3333, 0.0676], ["C", 0.0, 0.6667, 0.0676], ["C", 0.0, 0.1667, 0.0676], ["Si", 0.1667, 0.5, 0.1083], ["Si", 0.3333, 0.8333, 0.1083], ["Si", 0.1667, 1.0, 0.1083], ["Si", 0.3333, 0.3333, 0.1083], ["Si", 0.5, 0.6667, 0.1083], ["Si", 0.5, 0.1667, 0.1083], ["Si", 0.6667, 0.5, 0.1083], ["Si", 0.8333, 0.8333, 0.1083], ["Si", 0.6667, 1.0, 0.1083], ["Si", 0.8333, 0.3333, 0.1083], ["Si", 0.0, 0.6667, 0.1083], ["Si", 0.0, 0.1667, 0.1083], ["C", 0.1667, 0.6667, 0.1218], ["C", 0.3333, 0.0, 0.1218], ["C", 0.1667, 0.1667, 0.1218], ["C", 0.3333, 0.5, 0.1218], ["C", 0.5, 0.8333, 0.1218], ["C", 0.5, 0.3333, 0.1218], ["C", 0.6667, 0.6667, 0.1218], ["C", 0.8333, 0.0, 0.1218], ["C", 0.6667, 0.1667, 0.1218], ["C", 0.8333, 0.5, 0.1218], ["C", 0.0, 0.8333, 0.1218], ["C", 0.0, 0.3333, 0.1218], ["Si", 0.1667, 0.6667, 0.1624], ["Si", 0.3333, 0.0, 0.1624], ["Si", 0.1667, 0.1667, 0.1624], ["Si", 0.3333, 0.5, 0.1624], ["Si", 0.5, 0.8333, 0.1624], ["Si", 0.5, 0.3333, 0.1624], ["Si", 0.6667, 0.6667, 0.1624], ["Si", 0.8333, 0.0, 0.1624], ["Si", 0.6667, 0.1667, 0.1624], ["Si", 0.8333, 0.5, 0.1624], ["Si", 0.0, 0.8333, 0.1624], ["Si", 0.0, 0.3333, 0.1624], ["C", 1.0, 0.5, 0.1758], ["C", 0.1667, 0.8333, 0.1758], ["C", 0.0, 0.0, 0.1758], ["C", 0.1667, 0.3333, 0.1758], ["C", 0.3333, 0.6667, 0.1758], ["C", 0.3333, 0.1667, 0.1758], ["C", 0.5, 0.5, 0.1758], ["C", 0.6667, 0.8333, 0.1758], ["C", 0.5, 1.0, 0.1758], ["C", 0.6667, 0.3333, 0.1758], ["C", 0.8333, 0.6667, 0.1758], ["C", 0.8333, 0.1667, 0.1758], ["Si", 1.0, 0.5, 0.2166], ["Si", 0.1667, 0.8333, 0.2166], ["Si", 0.0, 0.0, 0.2166], ["Si", 0.1667, 0.3333, 0.2166], ["Si", 0.3333, 0.6667, 0.2166], ["Si", 0.3333, 0.1667, 0.2166], ["Si", 0.5, 0.5, 0.2166], ["Si", 0.6667, 0.8333, 0.2166], ["Si", 0.5, 1.0, 0.2166], ["Si", 0.6667, 0.3333, 0.2166], ["Si", 0.8333, 0.6667, 0.2166], ["Si", 0.8333, 0.1667, 0.2166], ["C", 0.1667, 0.6667, 0.2301], ["C", 0.3333, 0.0, 0.2301], ["C", 0.1667, 0.1667, 0.2301], ["C", 0.3333, 0.5, 0.2301], ["C", 0.5, 0.8333, 0.2301], ["C", 0.5, 0.3333, 0.2301], ["C", 0.6667, 0.6667, 0.2301], ["C", 0.8333, 0.0, 0.2301], ["C", 0.6667, 0.1667, 0.2301], ["C", 0.8333, 0.5, 0.2301], ["C", 0.0, 0.8333, 0.2301], ["C", 0.0, 0.3333, 0.2301], ["H", 0.1667, 0.6667, 0.2531], ["H", 0.3333, 0.0, 0.2531], ["H", 0.1667, 0.1667, 0.2531], ["H", 0.3333, 0.5, 0.2531], ["H", 0.5, 0.8333, 0.2531], ["H", 0.5, 0.3333, 0.2531], ["H", 0.6667, 0.6667, 0.2531], ["H", 0.8333, 0.0, 0.2531], ["H", 0.6667, 0.1667, 0.2531], ["H", 0.8333, 0.5, 0.2531], ["H", 0.0, 0.8333, 0.2531], ["H", 0.0, 0.3333, 0.2531], ["O", 0.8234, 0.1688, 0.6263], ["Hf", 0.2974, 0.9061, 0.7087], ["O", 0.8283, 0.5163, 0.6757], ["O", 0.1145, 0.7953, 0.739], ["O", 0.6239, 0.6471, 0.8962], ["O", 0.3167, 0.6061, 0.7861], ["O", 0.2804, 0.0686, 0.6814], ["Hf", 0.99, 0.1704, 0.9351], ["O", 0.3233, 0.6384, 0.6761], ["Hf", 0.3358, 0.4851, 0.6527], ["O", 0.1155, 0.7486, 0.6848], ["O", 0.8427, 0.6599, 0.9662], ["Hf", 0.806, 0.3592, 0.9326], ["O", 0.3466, 0.7633, 0.7291], ["O", 0.3158, 0.6643, 0.9654], ["O", 0.5352, 0.3219, 0.6734], ["O", 0.4946, 0.2745, 0.8562], ["Hf", 0.6288, 0.9919, 0.9345], ["O", 0.0226, 0.5804, 0.7888], ["Hf", 0.4753, 0.6551, 0.8158], ["O", 0.3288, 0.1544, 0.6257], ["O", 0.9857, 0.4915, 0.7294], ["O", 0.6501, 0.8022, 0.7939], ["Hf", 0.0018, 0.8643, 0.8658], ["O", 0.9934, 0.4969, 0.9635], ["Hf", 0.3087, 0.1944, 0.8797], ["O", 0.8215, 0.0073, 0.9183], ["O", 0.6613, 0.8526, 0.9646], ["O", 0.655, 0.8473, 0.6245], ["O", 0.326, 0.52, 0.9146], ["O", 0.4361, 0.942, 0.6749], ["Hf", 0.2042, 0.6956, 0.7667], ["O", 0.1482, 0.6518, 0.9037], ["O", 0.6709, 0.3443, 0.6254], ["O", 0.3749, 0.4997, 0.7325], ["O", 0.9949, 0.3495, 0.9191], ["O", 0.5206, 0.5179, 0.7866], ["O", 0.8269, 0.6668, 0.8569], ["O", 0.8322, 0.1717, 0.9638], ["O", 0.5019, 0.8428, 0.9071], ["Nd", 0.7827, 0.768, 0.9337], ["Hf", 0.9011, 0.5972, 0.8191], ["Hf", 0.8538, 0.3531, 0.653], ["O", 0.6761, 0.3375, 0.9646], ["O", 0.6977, 0.4272, 0.8237], ["O", 0.6884, 0.1741, 0.9113], ["Nd", 0.726, 0.2397, 0.8551], ["O", 0.0589, 0.3407, 0.7727], ["Hf", 0.16, 0.6515, 0.6525], ["O", 0.0926, 0.7549, 0.8436], ["O", 0.9585, 0.0429, 0.8005], ["O", 0.5318, 0.5709, 0.6784], ["O", 0.9902, 0.5117, 0.6225], ["O", 0.9103, 0.89, 0.7447], ["Hf", 0.7346, 0.7094, 0.7639], ["Hf", 0.6385, 0.9796, 0.6528], ["O", 0.1775, 0.1826, 0.9196], ["O", 0.5009, 0.5237, 0.8447], ["Hf", 0.5086, 0.0743, 0.7782], ["Hf", 0.9425, 0.63, 0.7135], ["O", 0.6271, 0.0533, 0.8119], ["Hf", 0.4799, 0.3554, 0.8154], ["O", 0.9448, 0.4618, 0.8483], ["O", 0.1713, 0.0512, 0.8478], ["O", 0.1771, 0.8112, 0.6249], ["O", 0.6823, 0.1754, 0.6699], ["O", 0.0139, 0.0098, 0.6247], ["O", 0.0467, 0.4434, 0.6689], ["Hf", 0.6419, 0.4965, 0.874], ["O", 0.3274, 0.1801, 0.9635], ["Nd", 0.4125, 0.3034, 0.7161], ["O", 0.1696, 0.3466, 0.9635], ["Nd", 0.1164, 0.9877, 0.775], ["O", 0.4938, 0.4943, 0.6243], ["O", 0.8984, 0.964, 0.8544], ["O", 0.2597, 0.3065, 0.8094], ["O", 0.5069, 0.0141, 0.6233], ["O", 0.1722, 0.8503, 0.9645], ["O", 0.2563, 0.313, 0.6782], ["Hf", 0.827, 0.9641, 0.7148], ["O", 0.7608, 0.5874, 0.734], ["O", 0.4098, 0.0662, 0.7367], ["O", 0.7705, 0.4556, 0.8998], ["O", 0.5056, 0.0063, 0.9648], ["O", 0.8456, 0.1446, 0.7274], ["Hf", 0.7613, 0.9699, 0.8221], ["O", 0.3116, 0.8802, 0.7852], ["Hf", 0.1713, 0.546, 0.9359], ["Hf", 0.2599, 0.3942, 0.7698], ["O", 0.6524, 0.8769, 0.6867], ["O", 0.8808, 0.739, 0.7944], ["O", 0.3045, 0.0326, 0.9026], ["O", 0.8024, 0.6517, 0.6248], ["O", 0.589, 0.8115, 0.8476], ["Hf", 0.8884, 0.3094, 0.7515], ["O", 0.4688, 0.3632, 0.9048], ["O", 0.4173, 0.1734, 0.7947], ["O", 0.1959, 0.2914, 0.8682], ["O", 0.9779, 0.0249, 0.6847], ["O", 0.2314, 0.2125, 0.7506], ["Hf", 0.6595, 0.5172, 0.654], ["O", 0.0068, 0.0117, 0.9634], ["O", 0.6942, 0.2493, 0.7655], ["O", 0.5062, 0.509, 0.9653], ["O", 0.1801, 0.3205, 0.6256], ["O", 0.3064, 0.6315, 0.6233], ["O", 0.3136, 0.6273, 0.8498], ["Hf", 0.0749, 0.1777, 0.8359], ["Hf", 0.1406, 0.1197, 0.6578], ["Hf", 0.1297, 0.6121, 0.8627], ["O", 0.887, 0.1836, 0.8392], ["Hf", 0.3618, 0.3747, 0.9377], ["O", 0.641, 0.786, 0.736], ["Hf", 0.4686, 0.6856, 0.7097], ["Hf", 0.1835, 0.9942, 0.9362], ["O", 0.0103, 0.8739, 0.9086], ["Hf", 0.4632, 0.1309, 0.6552], ["Hf", 0.4691, 0.6846, 0.8825]]}, "structure_after_r2scan": {"lattice_angstrom": [[9.228, 5.328, 0.0], [-9.228, 5.328, 0.0], [0.0, 0.0, 46.507]], "sites_fractional": [["Si", 0.9978, 0.5004, 0.5874], ["Si", 0.1665, 0.8269, 0.5905], ["Si", 0.0003, 0.9971, 0.5899], ["Si", 0.1672, 0.3272, 0.5899], ["Si", 0.328, 0.6585, 0.5882], ["Si", 0.3305, 0.161, 0.5899], ["Si", 0.4984, 0.4971, 0.5885], ["Si", 0.664, 0.8323, 0.5897], ["Si", 0.4992, 0.9984, 0.588], ["Si", 0.6671, 0.333, 0.5893], ["Si", 0.8288, 0.6637, 0.5903], ["Si", 0.8329, 0.164, 0.5901], ["C", 0.1655, 0.6635, 0.5748], ["C", 0.3313, 0.9965, 0.5761], ["C", 0.1665, 0.1628, 0.5757], ["C", 0.3319, 0.4948, 0.5754], ["C", 0.496, 0.8294, 0.576], ["C", 0.4984, 0.3295, 0.5766], ["C", 0.6641, 0.6656, 0.5761], ["C", 0.833, 0.9982, 0.5765], ["C", 0.6675, 0.1662, 0.5759], ["C", 0.8304, 0.4986, 0.5753], ["C", 0.9989, 0.8291, 0.5772], ["C", 0.0002, 0.3312, 0.5769], ["Si", 0.1665, 0.6665, 0.5348], ["Si", 0.3324, 0.9992, 0.5353], ["Si", 0.1669, 0.166, 0.5353], ["Si", 0.333, 0.4988, 0.535], ["Si", 0.499, 0.8324, 0.5352], ["Si", 0.4996, 0.3323, 0.5354], ["Si", 0.6663, 0.6668, 0.5354], ["Si", 0.8334, 0.9998, 0.5356], ["Si", 0.6672, 0.167, 0.5352], ["Si", 0.8325, 0.4999, 0.535], ["Si", 0.9997, 0.8323, 0.5359], ["Si", 0.0001, 0.3325, 0.5355], ["C", 0.1667, 0.5, 0.5217], ["C", 0.3333, 0.8333, 0.5217], ["C", 0.1667, 1.0, 0.5217], ["C", 0.3333, 0.3333, 0.5217], ["C", 0.5, 0.6667, 0.5217], ["C", 0.5, 0.1667, 0.5217], ["C", 0.6667, 0.5, 0.5217], ["C", 0.8333, 0.8333, 0.5217], ["C", 0.6667, 1.0, 0.5217], ["C", 0.8333, 0.3333, 0.5217], ["C", 0.0, 0.6667, 0.5217], ["C", 0.0, 0.1667, 0.5217], ["Si", 0.1667, 0.5, 0.481], ["Si", 0.3333, 0.8333, 0.481], ["Si", 0.1667, 1.0, 0.481], ["Si", 0.3333, 0.3333, 0.481], ["Si", 0.5, 0.6667, 0.481], ["Si", 0.5, 0.1667, 0.481], ["Si", 0.6667, 0.5, 0.481], ["Si", 0.8333, 0.8333, 0.481], ["Si", 0.6667, 1.0, 0.481], ["Si", 0.8333, 0.3333, 0.481], ["Si", 0.0, 0.6667, 0.481], ["Si", 0.0, 0.1667, 0.481], ["C", 0.1667, 0.6667, 0.4674], ["C", 0.3333, 0.0, 0.4674], ["C", 0.1667, 0.1667, 0.4674], ["C", 0.3333, 0.5, 0.4674], ["C", 0.5, 0.8333, 0.4674], ["C", 0.5, 0.3333, 0.4674], ["C", 0.6667, 0.6667, 0.4674], ["C", 0.8333, 0.0, 0.4674], ["C", 0.6667, 0.1667, 0.4674], ["C", 0.8333, 0.5, 0.4674], ["C", 0.0, 0.8333, 0.4674], ["C", 0.0, 0.3333, 0.4674], ["Si", 0.1667, 0.6667, 0.4268], ["Si", 0.3333, 0.0, 0.4268], ["Si", 0.1667, 0.1667, 0.4268], ["Si", 0.3333, 0.5, 0.4268], ["Si", 0.5, 0.8333, 0.4268], ["Si", 0.5, 0.3333, 0.4268], ["Si", 0.6667, 0.6667, 0.4268], ["Si", 0.8333, 0.0, 0.4268], ["Si", 0.6667, 0.1667, 0.4268], ["Si", 0.8333, 0.5, 0.4268], ["Si", 0.0, 0.8333, 0.4268], ["Si", 0.0, 0.3333, 0.4268], ["C", 1.0, 0.5, 0.4134], ["C", 0.1667, 0.8333, 0.4134], ["C", 0.0, 0.0, 0.4134], ["C", 0.1667, 0.3333, 0.4134], ["C", 0.3333, 0.6667, 0.4134], ["C", 0.3333, 0.1667, 0.4134], ["C", 0.5, 0.5, 0.4134], ["C", 0.6667, 0.8333, 0.4134], ["C", 0.5, 1.0, 0.4134], ["C", 0.6667, 0.3333, 0.4134], ["C", 0.8333, 0.6667, 0.4134], ["C", 0.8333, 0.1667, 0.4134], ["Si", 1.0, 0.5, 0.3727], ["Si", 0.1667, 0.8333, 0.3727], ["Si", 0.0, 0.0, 0.3727], ["Si", 0.1667, 0.3333, 0.3727], ["Si", 0.3333, 0.6667, 0.3727], ["Si", 0.3333, 0.1667, 0.3727], ["Si", 0.5, 0.5, 0.3727], ["Si", 0.6667, 0.8333, 0.3727], ["Si", 0.5, 1.0, 0.3727], ["Si", 0.6667, 0.3333, 0.3727], ["Si", 0.8333, 0.6667, 0.3727], ["Si", 0.8333, 0.1667, 0.3727], ["C", 0.1667, 0.6667, 0.3591], ["C", 0.3333, 0.0, 0.3591], ["C", 0.1667, 0.1667, 0.3591], ["C", 0.3333, 0.5, 0.3591], ["C", 0.5, 0.8333, 0.3591], ["C", 0.5, 0.3333, 0.3591], ["C", 0.6667, 0.6667, 0.3591], ["C", 0.8333, 0.0, 0.3591], ["C", 0.6667, 0.1667, 0.3591], ["C", 0.8333, 0.5, 0.3591], ["C", 0.0, 0.8333, 0.3591], ["C", 0.0, 0.3333, 0.3591], ["H", 0.1667, 0.6667, 0.3361], ["H", 0.3333, 0.0, 0.3361], ["H", 0.1667, 0.1667, 0.3361], ["H", 0.3333, 0.5, 0.3361], ["H", 0.5, 0.8333, 0.3361], ["H", 0.5, 0.3333, 0.3361], ["H", 0.6667, 0.6667, 0.3361], ["H", 0.8333, 0.0, 0.3361], ["H", 0.6667, 0.1667, 0.3361], ["H", 0.8333, 0.5, 0.3361], ["H", 0.0, 0.8333, 0.3361], ["H", 0.0, 0.3333, 0.3361], ["Si", 0.999, 0.5026, 0.9995], ["Si", 0.168, 0.8361, 0.9999], ["Si", 0.0013, 0.0017, 0.9999], ["Si", 0.169, 0.338, 0.0003], ["Si", 0.3325, 0.6693, 0.0002], ["Si", 0.3354, 0.1706, 0.9997], ["Si", 0.5044, 0.5052, 0.0006], ["Si", 0.6651, 0.8371, 0.9999], ["Si", 0.5007, 0.0024, 0.9996], ["Si", 0.6689, 0.3354, 0.9996], ["Si", 0.8361, 0.6668, 0.0003], ["Si", 0.8331, 0.1691, 0.9999], ["C", 0.1653, 0.6683, 0.0133], ["C", 0.3349, 0.0037, 0.013], ["C", 0.1676, 0.1698, 0.013], ["C", 0.3351, 0.5028, 0.0135], ["C", 0.499, 0.8351, 0.0135], ["C", 0.5021, 0.3359, 0.013], ["C", 0.6695, 0.6716, 0.0132], ["C", 0.8347, 0.0028, 0.0129], ["C", 0.6676, 0.1684, 0.0134], ["C", 0.834, 0.5002, 0.0138], ["C", 0.0017, 0.8364, 0.0135], ["C", 0.001, 0.3358, 0.0128], ["Si", 0.1659, 0.6668, 0.0539], ["Si", 0.3337, 0.0007, 0.0538], ["Si", 0.1667, 0.1671, 0.0539], ["Si", 0.3335, 0.5003, 0.0541], ["Si", 0.4996, 0.8334, 0.054], ["Si", 0.5004, 0.3334, 0.0539], ["Si", 0.6671, 0.6677, 0.0539], ["Si", 0.8335, 0.0004, 0.0539], ["Si", 0.6668, 0.1669, 0.0539], ["Si", 0.8336, 0.4998, 0.0541], ["Si", 0.0003, 0.8339, 0.054], ["Si", 1.0, 0.3337, 0.0539], ["C", 0.1667, 0.5, 0.0676], ["C", 0.3333, 0.8333, 0.0676], ["C", 0.1667, 1.0, 0.0676], ["C", 0.3333, 0.3333, 0.0676], ["C", 0.5, 0.6667, 0.0676], ["C", 0.5, 0.1667, 0.0676], ["C", 0.6667, 0.5, 0.0676], ["C", 0.8333, 0.8333, 0.0676], ["C", 0.6667, 1.0, 0.0676], ["C", 0.8333, 0.3333, 0.0676], ["C", 0.0, 0.6667, 0.0676], ["C", 0.0, 0.1667, 0.0676], ["Si", 0.1667, 0.5, 0.1083], ["Si", 0.3333, 0.8333, 0.1083], ["Si", 0.1667, 1.0, 0.1083], ["Si", 0.3333, 0.3333, 0.1083], ["Si", 0.5, 0.6667, 0.1083], ["Si", 0.5, 0.1667, 0.1083], ["Si", 0.6667, 0.5, 0.1083], ["Si", 0.8333, 0.8333, 0.1083], ["Si", 0.6667, 1.0, 0.1083], ["Si", 0.8333, 0.3333, 0.1083], ["Si", 0.0, 0.6667, 0.1083], ["Si", 0.0, 0.1667, 0.1083], ["C", 0.1667, 0.6667, 0.1218], ["C", 0.3333, 0.0, 0.1218], ["C", 0.1667, 0.1667, 0.1218], ["C", 0.3333, 0.5, 0.1218], ["C", 0.5, 0.8333, 0.1218], ["C", 0.5, 0.3333, 0.1218], ["C", 0.6667, 0.6667, 0.1218], ["C", 0.8333, 0.0, 0.1218], ["C", 0.6667, 0.1667, 0.1218], ["C", 0.8333, 0.5, 0.1218], ["C", 0.0, 0.8333, 0.1218], ["C", 0.0, 0.3333, 0.1218], ["Si", 0.1667, 0.6667, 0.1624], ["Si", 0.3333, 0.0, 0.1624], ["Si", 0.1667, 0.1667, 0.1624], ["Si", 0.3333, 0.5, 0.1624], ["Si", 0.5, 0.8333, 0.1624], ["Si", 0.5, 0.3333, 0.1624], ["Si", 0.6667, 0.6667, 0.1624], ["Si", 0.8333, 0.0, 0.1624], ["Si", 0.6667, 0.1667, 0.1624], ["Si", 0.8333, 0.5, 0.1624], ["Si", 0.0, 0.8333, 0.1624], ["Si", 0.0, 0.3333, 0.1624], ["C", 1.0, 0.5, 0.1758], ["C", 0.1667, 0.8333, 0.1758], ["C", 0.0, 0.0, 0.1758], ["C", 0.1667, 0.3333, 0.1758], ["C", 0.3333, 0.6667, 0.1758], ["C", 0.3333, 0.1667, 0.1758], ["C", 0.5, 0.5, 0.1758], ["C", 0.6667, 0.8333, 0.1758], ["C", 0.5, 1.0, 0.1758], ["C", 0.6667, 0.3333, 0.1758], ["C", 0.8333, 0.6667, 0.1758], ["C", 0.8333, 0.1667, 0.1758], ["Si", 1.0, 0.5, 0.2166], ["Si", 0.1667, 0.8333, 0.2166], ["Si", 0.0, 0.0, 0.2166], ["Si", 0.1667, 0.3333, 0.2166], ["Si", 0.3333, 0.6667, 0.2166], ["Si", 0.3333, 0.1667, 0.2166], ["Si", 0.5, 0.5, 0.2166], ["Si", 0.6667, 0.8333, 0.2166], ["Si", 0.5, 1.0, 0.2166], ["Si", 0.6667, 0.3333, 0.2166], ["Si", 0.8333, 0.6667, 0.2166], ["Si", 0.8333, 0.1667, 0.2166], ["C", 0.1667, 0.6667, 0.2301], ["C", 0.3333, 0.0, 0.2301], ["C", 0.1667, 0.1667, 0.2301], ["C", 0.3333, 0.5, 0.2301], ["C", 0.5, 0.8333, 0.2301], ["C", 0.5, 0.3333, 0.2301], ["C", 0.6667, 0.6667, 0.2301], ["C", 0.8333, 0.0, 0.2301], ["C", 0.6667, 0.1667, 0.2301], ["C", 0.8333, 0.5, 0.2301], ["C", 0.0, 0.8333, 0.2301], ["C", 0.0, 0.3333, 0.2301], ["H", 0.1667, 0.6667, 0.2531], ["H", 0.3333, 0.0, 0.2531], ["H", 0.1667, 0.1667, 0.2531], ["H", 0.3333, 0.5, 0.2531], ["H", 0.5, 0.8333, 0.2531], ["H", 0.5, 0.3333, 0.2531], ["H", 0.6667, 0.6667, 0.2531], ["H", 0.8333, 0.0, 0.2531], ["H", 0.6667, 0.1667, 0.2531], ["H", 0.8333, 0.5, 0.2531], ["H", 0.0, 0.8333, 0.2531], ["H", 0.0, 0.3333, 0.2531], ["O", 0.8264, 0.1672, 0.6261], ["Hf", 0.306, 0.9018, 0.7093], ["O", 0.833, 0.5122, 0.6758], ["O", 0.1234, 0.7912, 0.7397], ["O", 0.634, 0.6444, 0.898], ["O", 0.3287, 0.601, 0.7861], ["O", 0.2851, 0.0635, 0.6819], ["Hf", 0.9949, 0.1681, 0.9353], ["O", 0.3273, 0.6341, 0.6764], ["Hf", 0.3338, 0.4789, 0.6527], ["O", 0.1238, 0.7463, 0.6853], ["O", 0.8421, 0.6609, 0.966], ["Hf", 0.8106, 0.353, 0.9331], ["O", 0.3567, 0.7586, 0.7293], ["O", 0.3184, 0.6627, 0.9654], ["O", 0.5398, 0.3165, 0.6741], ["O", 0.5092, 0.2732, 0.8569], ["Hf", 0.631, 0.9888, 0.9346], ["O", 0.0389, 0.5804, 0.7899], ["Hf", 0.4876, 0.6522, 0.8161], ["O", 0.3301, 0.1503, 0.626], ["O", 0.9969, 0.4888, 0.7298], ["O", 0.6616, 0.8043, 0.7943], ["Hf", 0.009, 0.8567, 0.867], ["O", 0.9971, 0.4953, 0.9635], ["Hf", 0.3213, 0.1888, 0.8804], ["O", 0.8256, 0.0055, 0.9187], ["O", 0.6646, 0.8501, 0.9646], ["O", 0.6557, 0.8438, 0.6244], ["O", 0.3309, 0.5166, 0.9149], ["O", 0.4427, 0.9389, 0.6753], ["Hf", 0.2165, 0.6912, 0.7669], ["O", 0.1566, 0.6505, 0.9034], ["O", 0.6707, 0.34, 0.6257], ["O", 0.3834, 0.4887, 0.7329], ["O", 0.0005, 0.3469, 0.9193], ["O", 0.539, 0.5192, 0.7875], ["O", 0.8353, 0.6588, 0.8574], ["O", 0.8347, 0.1711, 0.9636], ["O", 0.5078, 0.8362, 0.9073], ["Nd", 0.789, 0.7752, 0.9343], ["Hf", 0.9125, 0.5932, 0.8194], ["Hf", 0.8587, 0.3498, 0.6527], ["O", 0.6787, 0.3354, 0.9645], ["O", 0.7127, 0.4164, 0.8221], ["O", 0.6932, 0.1695, 0.911], ["Nd", 0.7407, 0.2437, 0.8547], ["O", 0.068, 0.3341, 0.7728], ["Hf", 0.1638, 0.6502, 0.652], ["O", 0.1027, 0.7519, 0.844], ["O", 0.9729, 0.0372, 0.8019], ["O", 0.5306, 0.5605, 0.6788], ["O", 0.9921, 0.5103, 0.6226], ["O", 0.9183, 0.8901, 0.7459], ["Hf", 0.7445, 0.7072, 0.7648], ["Hf", 0.6417, 0.9755, 0.6529], ["O", 0.181, 0.1777, 0.9194], ["O", 0.5166, 0.5221, 0.8453], ["Hf", 0.5182, 0.0695, 0.7793], ["Hf", 0.9512, 0.6253, 0.7136], ["O", 0.6368, 0.0564, 0.8146], ["Hf", 0.4973, 0.3552, 0.816], ["O", 0.9585, 0.4587, 0.8485], ["O", 0.1804, 0.0442, 0.8493], ["O", 0.1774, 0.8101, 0.6251], ["O", 0.6868, 0.1722, 0.6698], ["O", 0.0131, 0.0067, 0.6245], ["O", 0.0531, 0.4398, 0.6684], ["Hf", 0.6505, 0.4935, 0.8759], ["O", 0.3282, 0.1768, 0.9639], ["Nd", 0.3993, 0.2868, 0.7145], ["O", 0.172, 0.3438, 0.9636], ["Nd", 0.1208, 0.9765, 0.775], ["O", 0.494, 0.4906, 0.6246], ["O", 0.9071, 0.9565, 0.8555], ["O", 0.2751, 0.3057, 0.8102], ["O", 0.5095, 0.01, 0.6234], ["O", 0.1731, 0.8463, 0.9649], ["O", 0.2537, 0.3024, 0.6778], ["Hf", 0.8341, 0.9542, 0.7143], ["O", 0.7753, 0.5883, 0.7349], ["O", 0.4161, 0.0651, 0.7369], ["O", 0.7797, 0.4475, 0.8994], ["O", 0.508, 0.0042, 0.9647], ["O", 0.8657, 0.1424, 0.7246], ["Hf", 0.7716, 0.9675, 0.8239], ["O", 0.3219, 0.8759, 0.7855], ["Hf", 0.1762, 0.5444, 0.9359], ["Hf", 0.2684, 0.3849, 0.7705], ["O", 0.6573, 0.8709, 0.6867], ["O", 0.8935, 0.7357, 0.7948], ["O", 0.3104, 0.0262, 0.904], ["O", 0.8035, 0.6472, 0.625], ["O", 0.6016, 0.807, 0.8483], ["Hf", 0.9014, 0.3004, 0.75], ["O", 0.4762, 0.3589, 0.9059], ["O", 0.432, 0.1734, 0.795], ["O", 0.2146, 0.2903, 0.8682], ["O", 0.9847, 0.0051, 0.6847], ["O", 0.2344, 0.2006, 0.7519], ["Hf", 0.6615, 0.5111, 0.6539], ["O", 0.0069, 0.008, 0.9636], ["O", 0.7077, 0.2302, 0.7647], ["O", 0.5056, 0.5059, 0.9654], ["O", 0.1816, 0.3195, 0.6252], ["O", 0.3086, 0.63, 0.6234], ["O", 0.3271, 0.6252, 0.8499], ["Hf", 0.0877, 0.1721, 0.8368], ["Hf", 0.1437, 0.1093, 0.6572], ["Hf", 0.1427, 0.6105, 0.8625], ["O", 0.8997, 0.1776, 0.8409], ["Hf", 0.3641, 0.3695, 0.9381], ["O", 0.6488, 0.7768, 0.7357], ["Hf", 0.4756, 0.6765, 0.7096], ["Hf", 0.1855, 0.9898, 0.9369], ["O", 0.0109, 0.8661, 0.9097], ["Hf", 0.4685, 0.1276, 0.6553], ["Hf", 0.4779, 0.6785, 0.8833]]}, "definitions": "The barrier for holes is the channel's valence edge less the insulator's, and that for electrons is the insulator's conduction edge less the channel's. By our own rule, the glass's valence edge passes over one filled level for every 20 anions, which in oxides usually puts it 0.2 to 0.7 eV under the highest, and with nitrogen can put it further. Its conduction edge passes over up to as many empty levels that are spread over fewer than ten atoms.", "run_times": ["r²SCAN and HSE06 on the channel's crystal in our DFT code (8 atoms): 8 s on 16 vCPUs (Intel Xeon).", "melt, quench and vibrations of the glass with PET-MAD, 6 runs (106 atoms): 1,720 to 1,969 s each on 4 vCPUs (AMD EPYC).", "r²SCAN relaxation of the glass in our DFT code, 6 runs (106 atoms): 198 to 349 s each on 16 vCPUs (AMD EPYC, Intel Xeon).", "levels of the glass in our DFT code, once with HSE06 and twice with dielectric-dependent PBE0, 6 runs (106 atoms): 651 to 879 s each on 16 vCPUs (AMD EPYC, Intel Xeon).", "melt and quench of the insulator on the channel with PET-MAD, 10 runs (286 atoms): 740 to 1,681 s each on 16 vCPUs (AMD EPYC, Intel Xeon).", "r²SCAN relaxation of the stack in our DFT code, 10 runs (382 atoms): 349 to 724 s each on 16 vCPUs (AMD EPYC, Intel Xeon)."]}